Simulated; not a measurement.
{"series": "Capture at the (0/-1) level of Ga_As in zinc-blende GaAs, alone and with a neighbouring defect", "what_changes": "the neighbour", "about": "These values are gathered from the members' own records, and the series may have further members that aren't given here. A pair of members is compared in the methods that have both. The methods disagree on it if two put it in opposite orders, each by more than any stated margin, and it's otherwise too close to tell if one is within that margin. Signs are counted likewise. A percentage is null where the mean size is within the margin. Agreement between methods doesn't show that they're right.", "quantities": [{"quantity": "the level above the valence band, in eV", "methods_and_checks": ["DFT, in supercells of 120 to 224 sites, with the screened hybrid HSE06, r²SCAN with 1/ε∞ of exact exchange (DD-r²SCAN), the middle-range hybrid HISS and plain r²SCAN. Each has its own band edges and its own curves, along the line between the two charges' minima. A small v is a vacancy. HSE06's levels passed their lab check, missing 55 measured ones, mostly in Si, Ge and GaN, by 0.13 eV on average (10% of the gap), while HISS's and r²SCAN's failed it. HSE06's differences within a host missed by 0.14 eV, nearly their own mean size, its only three in oxides were about 0.4 eV too shallow, and no gate oxide or silicon nitride was checked."], "members": [{"member": "Ga_As", "note": "Its own record has further notes.", "HSE06": 0.46, "HISS": 0.62}, {"member": "Ga_As–v_As", "note": "Its own record has further notes.", "DD-r²SCAN": 0.57, "HISS": 0.69}, {"member": "Ga_As–H_i", "HSE06": 0.46, "DD-r²SCAN": 0.46}, {"member": "Ga_As–Li_i"}, {"member": "Be_Ga–Ga_As", "HISS": 0.44}, {"member": "B_Ga–Ga_As", "note": "Its own record has further notes.", "DD-r²SCAN": 0.48}, {"member": "C_As–Ga_As", "HSE06": 0.37, "DD-r²SCAN": 0.37, "HISS": 0.46}, {"member": "Ga_As–N_As", "note": "Its own record has further notes.", "HISS": 0.57}, {"member": "Ga_As–O_As", "HISS": 0.61}, {"member": "Ga_As–Mg_Ga"}, {"member": "Ga_As–Si_As", "HSE06": 0.35, "DD-r²SCAN": 0.37}, {"member": "Ga_As–S_As", "r²SCAN": 0.35}, {"member": "Cu_Ga–Ga_As", "note": "Its own record has further notes.", "HSE06": 0.45}, {"member": "Ga_As–Zn_Ga", "HSE06": 0.35, "DD-r²SCAN": 0.35}, {"member": "Ga_As–Ga_As", "note": "Its own record has further notes.", "DD-r²SCAN": 0.35, "HISS": 0.46}, {"member": "Ga_As–Se_As", "r²SCAN": 0.35}, {"member": "Ga_As–Sn_Ga", "note": "Its own record has further notes. The search for starts, in HSE06 or r²SCAN, met a state well under its own lowest Ga_As–Sn_Ga(0), at this charge or another, in which the host had rearranged further or another defect had formed. That state wasn't taken as a start. The search for starts, in HSE06 or r²SCAN, met a state well under its own lowest Ga_As–Sn_Ga(-1), at this charge or another, in which the host had rearranged further or another defect had formed. That state wasn't taken as a start.", "HSE06": 0.44, "DD-r²SCAN": 0.44}, {"member": "Ga_As–Te_As", "HISS": 0.69, "r²SCAN": 0.37}]}, {"quantity": "the mean of the two charges' relaxation energies, in eV", "methods_and_checks": ["DFT, in supercells of 120 to 224 sites, with the screened hybrid HSE06, r²SCAN with 1/ε∞ of exact exchange (DD-r²SCAN), the middle-range hybrid HISS and plain r²SCAN. Each has its own band edges and its own curves, along the line between the two charges' minima. A small v is a vacancy. These missed their lab check: 20 in HSE06, mostly in GaN, were too large by 0.17 eV on average (53% of their mean), as an offset and not a factor, though changes within a host were good to 28%."], "members": [{"member": "Ga_As", "note": "Its own record has further notes."}, {"member": "Ga_As–v_As", "note": "Its own record has further notes."}, {"member": "Ga_As–H_i", "note": "r²SCAN's rests on an extended curve."}, {"member": "Ga_As–Li_i"}, {"member": "Be_Ga–Ga_As", "note": "DD-r²SCAN's and r²SCAN's rest on an extended curve."}, {"member": "B_Ga–Ga_As", "note": "Its own record has further notes."}, {"member": "C_As–Ga_As"}, {"member": "Ga_As–N_As", "note": "Its own record has further notes. r²SCAN's rests on an extended curve."}, {"member": "Ga_As–O_As"}, {"member": "Ga_As–Mg_Ga", "note": "HSE06's and DD-r²SCAN's rest on an extended curve."}, {"member": "Ga_As–Si_As"}, {"member": "Ga_As–S_As"}, {"member": "Cu_Ga–Ga_As", "note": "Its own record has further notes."}, {"member": "Ga_As–Zn_Ga", "note": "DD-r²SCAN's rests on an extended curve."}, {"member": "Ga_As–Ga_As", "note": "Its own record has further notes."}, {"member": "Ga_As–Se_As"}, {"member": "Ga_As–Sn_Ga", "note": "Its own record has further notes."}, {"member": "Ga_As–Te_As"}]}, {"quantity": "the classical barrier to capturing an electron, in eV, where the level is in the gap and the curves give one under 2.5", "methods_and_checks": ["DFT, in supercells of 120 to 224 sites, with the screened hybrid HSE06, r²SCAN with 1/ε∞ of exact exchange (DD-r²SCAN), the middle-range hybrid HISS and plain r²SCAN. Each has its own band edges and its own curves, along the line between the two charges' minima. A small v is a vacancy. These missed their lab check: half of 16 in HSE06 were 0.12 to 2.3 eV where the measured activation energy is under 0.09, so a high one doesn't show that the real capture is slow."], "members": [{"member": "Ga_As", "note": "Its own record has further notes. HSE06's and HISS's rest on an extended curve.", "HSE06": 0.07, "HISS": 0.08}, {"member": "Ga_As–v_As", "note": "Its own record has further notes."}, {"member": "Ga_As–H_i"}, {"member": "Ga_As–Li_i"}, {"member": "Be_Ga–Ga_As"}, {"member": "B_Ga–Ga_As", "note": "Its own record has further notes. HSE06's, DD-r²SCAN's and HISS's rest on an extended curve.", "HSE06": 0.03, "DD-r²SCAN": 0.05, "HISS": 0.04}, {"member": "C_As–Ga_As"}, {"member": "Ga_As–N_As", "note": "Its own record has further notes. HSE06's, DD-r²SCAN's, HISS's and r²SCAN's rest on an extended curve."}, {"member": "Ga_As–O_As", "note": "HISS's rests on an extended curve."}, {"member": "Ga_As–Mg_Ga"}, {"member": "Ga_As–Si_As", "note": "HSE06's, DD-r²SCAN's, HISS's and r²SCAN's rest on an extended curve."}, {"member": "Ga_As–S_As"}, {"member": "Cu_Ga–Ga_As", "note": "Its own record has further notes. HSE06's and HISS's rest on an extended curve.", "HSE06": 0.02, "HISS": 0.06}, {"member": "Ga_As–Zn_Ga"}, {"member": "Ga_As–Ga_As", "note": "Its own record has further notes. HSE06's is 0.6 to 1.2, by where the extension begins. DD-r²SCAN's, HISS's and r²SCAN's rest on an extended curve. In HSE06 the range of the electron's barrier includes an extension from a point at which two orbitals seem to mix, which tends to be too high."}, {"member": "Ga_As–Se_As"}, {"member": "Ga_As–Sn_Ga", "note": "Its own record has further notes."}, {"member": "Ga_As–Te_As"}]}, {"quantity": "the classical barrier to capturing a hole, in eV, where the level is in the gap and the curves give one under 2.5", "methods_and_checks": ["DFT, in supercells of 120 to 224 sites, with the screened hybrid HSE06, r²SCAN with 1/ε∞ of exact exchange (DD-r²SCAN), the middle-range hybrid HISS and plain r²SCAN. Each has its own band edges and its own curves, along the line between the two charges' minima. A small v is a vacancy. These missed their lab check: half of 16 in HSE06 were 0.12 to 2.3 eV where the measured activation energy is under 0.09, so a high one doesn't show that the real capture is slow."], "members": [{"member": "Ga_As", "note": "Its own record has further notes. HSE06's is 0.1 to 0.3, by where the extension begins."}, {"member": "Ga_As–v_As", "note": "Its own record has further notes. HSE06's, DD-r²SCAN's, HISS's and r²SCAN's rest on an extended curve."}, {"member": "Ga_As–H_i", "note": "HSE06's, DD-r²SCAN's, HISS's and r²SCAN's rest on an extended curve.", "r²SCAN": 0.07}, {"member": "Ga_As–Li_i", "note": "HSE06's, DD-r²SCAN's, HISS's and r²SCAN's rest on an extended curve."}, {"member": "Be_Ga–Ga_As", "note": "HSE06's, DD-r²SCAN's, HISS's and r²SCAN's rest on an extended curve.", "HSE06": 0.08, "r²SCAN": 0.04}, {"member": "B_Ga–Ga_As", "note": "Its own record has further notes. HSE06's is 0.2 to 0.3, by where the extension begins. r²SCAN's rests on an extended curve."}, {"member": "C_As–Ga_As", "note": "HSE06's, DD-r²SCAN's and HISS's rest on an extended curve."}, {"member": "Ga_As–N_As", "note": "Its own record has further notes. HSE06's, DD-r²SCAN's, HISS's and r²SCAN's rest on an extended curve.", "HSE06": 0.05, "DD-r²SCAN": 0.05, "r²SCAN": 0.0}, {"member": "Ga_As–O_As", "note": "HSE06's, DD-r²SCAN's, HISS's and r²SCAN's rest on an extended curve."}, {"member": "Ga_As–Mg_Ga", "note": "HSE06's, DD-r²SCAN's, HISS's and r²SCAN's rest on an extended curve.", "HSE06": 0.06, "r²SCAN": 0.06}, {"member": "Ga_As–Si_As", "note": "HSE06's, DD-r²SCAN's, HISS's and r²SCAN's rest on an extended curve.", "r²SCAN": 0.08}, {"member": "Ga_As–S_As", "note": "HSE06's, DD-r²SCAN's, HISS's and r²SCAN's rest on an extended curve."}, {"member": "Cu_Ga–Ga_As", "note": "Its own record has further notes. HSE06's is 0.4 to 0.8, by where the extension begins."}, {"member": "Ga_As–Zn_Ga", "note": "HSE06's, DD-r²SCAN's, HISS's and r²SCAN's rest on an extended curve.", "r²SCAN": 0.08}, {"member": "Ga_As–Ga_As", "note": "Its own record has further notes. HSE06's, DD-r²SCAN's, HISS's and r²SCAN's rest on an extended curve.", "HSE06": 0.05, "DD-r²SCAN": 0.08, "HISS": 0.08, "r²SCAN": 0.0}, {"member": "Ga_As–Se_As", "note": "HSE06's and r²SCAN's rest on an extended curve."}, {"member": "Ga_As–Sn_Ga", "note": "Its own record has further notes. HSE06's, DD-r²SCAN's, HISS's and r²SCAN's rest on an extended curve."}, {"member": "Ga_As–Te_As", "note": "HSE06's, DD-r²SCAN's, HISS's and r²SCAN's rest on an extended curve."}]}]}